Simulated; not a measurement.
{"formula": "ScZrCo2Al", "space_group": "Imm2", "property": "altermagnetism and spin splitting", "method": {"name": "r²SCAN", "program": "dft", "known_error": "Its classing of a given order agreed with a second analysis for all 137 antiferromagnets in our tests, so it is as sure as the calculated order and structure."}, "notes": ["The remaining notes are on the crystal's structure and ground state.", "r²SCAN puts the magnetic metals Cr, Fe and Co too low in energy beside many of their compounds, so one that has been made can seem unstable, most of all where that element is among its competing phases.", "r²SCAN can give a metal moments that are too large, or that the real one lacks, and can choose the wrong order."], "caution": "The crystal's structure or ground state is in some doubt; see the notes after the results.", "structure": {"cell": {"a": 4.129, "b": 5.146, "c": 7.513}, "sites": [["Sc", "2a", 0, 0, 0], ["Zr", "2a", 0, 0, 0.4185], ["Co", "4d", 0, 0.2831, 0.7079], ["Al", "2b", 0, 0.5, 0.2075]], "relaxed_in": "r²SCAN", "starting_structure": "a calculated one from the Open Quantum Materials Database"}, "values": {"is_altermagnet": false, "largest_spin_moment_within_a_sphere_μB": 0.83}, "ground_state": {"method": "r²SCAN", "program": "dft", "energy_above_hull_meV_per_atom": 70, "magnetic_order": "antiferromagnetic", "kind_of_order_is_decided_in_this_method": false}, "notes_on_the_results": {"notes": ["In the calculated order, spins are parallel out to 2.23 Å, and opposed in all of the Co–Co pairs at 2.91 Å and in none at 4.13 Å. The real crystal's pattern can be another.", "It isn't an altermagnet, since a translation takes one spin's atoms to the other's, which makes the two spins' bands the same at every k-point. None of the orders that were searched is one.", "The remaining notes are on the crystal's structure and ground state.", "The magnetic order is undecided, since the lowest states are too close to rank with confidence."]}}